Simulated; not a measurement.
{"formula": "Sr6Al7O16", "space_group": "I-43d", "property": "Raman spectrum", "method": {"name": "harmonic modes at Γ, from force constants by perturbation theory in r²SCAN", "program": "The DFT code, with our own scripts for the modes and their symmetries", "known_error": "In our tests on 8 metals, half of 23 measured Raman lines were met within 2.1%, but three were 13 to 15% off."}, "notes": ["Only a few kinds of bond are examined in naming a mode's motion, so it may also stretch others.", "The lines' areas aren't calculated.", "The k-points can move a metal's low modes far: in our tests a denser mesh raised one by half in one metal, and made a large imaginary one real in another."], "caution": "Some of these results are doubtful; see the notes after them.", "values": {"lines_allowed_by_symmetry": 41, "strongest_line_cm-1": null, "strongest_line_percent_of_area": null, "strongest_line_efficiency_1e-9_per_cm_per_sr": null, "total_efficiency_1e-9_per_cm_per_sr": null, "lines": [{"frequency_cm-1": 85, "symmetry": "T2", "kinetic_energy_and_motion": "Sr 85%"}, {"frequency_cm-1": 98, "symmetry": "A1", "kinetic_energy_and_motion": "Sr 89%"}, {"frequency_cm-1": 106, "symmetry": "E", "kinetic_energy_and_motion": "Sr 86%"}, {"frequency_cm-1": 117, "symmetry": "T2", "kinetic_energy_and_motion": "Sr 92%"}, {"frequency_cm-1": 118, "symmetry": "E", "kinetic_energy_and_motion": "Sr 91%"}, {"frequency_cm-1": 125, "symmetry": "T2", "kinetic_energy_and_motion": "Sr 65%, O 23%"}, {"frequency_cm-1": 157, "symmetry": "T2", "kinetic_energy_and_motion": "O 52%, Al 28%, Sr 20%"}, {"frequency_cm-1": 177, "symmetry": "T2", "kinetic_energy_and_motion": "Sr 44%, O 33%, Al 23%"}, {"frequency_cm-1": 193, "symmetry": "T2", "kinetic_energy_and_motion": "Sr 89%"}, {"frequency_cm-1": 202, "symmetry": "E", "kinetic_energy_and_motion": "O 52%, Al 32%, Sr 16%"}, {"frequency_cm-1": 214, "symmetry": "T2", "kinetic_energy_and_motion": "O 76%, Al 19%"}, {"frequency_cm-1": 218, "symmetry": "A1", "kinetic_energy_and_motion": "O 69%, Al 21%"}, {"frequency_cm-1": 243, "symmetry": "T2", "kinetic_energy_and_motion": "O 73%, Sr 19%"}, {"frequency_cm-1": 245, "symmetry": "T2", "kinetic_energy_and_motion": "O 75%, Sr 15%"}, {"frequency_cm-1": 248, "symmetry": "E", "kinetic_energy_and_motion": "O 77%, Al 17%"}, {"frequency_cm-1": 260, "symmetry": "E", "kinetic_energy_and_motion": "O 77%, Al 22%"}, {"frequency_cm-1": 281, "symmetry": "A1", "kinetic_energy_and_motion": "O 96%"}, {"frequency_cm-1": 301, "symmetry": "T2", "kinetic_energy_and_motion": "O 80%, Al 17%"}, {"frequency_cm-1": 307, "symmetry": "T2", "kinetic_energy_and_motion": "O 75%, Al 20%"}, {"frequency_cm-1": 315, "symmetry": "E", "kinetic_energy_and_motion": "O 95%"}, {"frequency_cm-1": 347, "symmetry": "T2", "kinetic_energy_and_motion": "O 71%, Al 28%"}, {"frequency_cm-1": 350, "symmetry": "E", "kinetic_energy_and_motion": "O 97%"}, {"frequency_cm-1": 384, "symmetry": "E", "kinetic_energy_and_motion": "O 78%, Al 22%"}, {"frequency_cm-1": 388, "symmetry": "T2", "kinetic_energy_and_motion": "O 68%, Al 32%"}, {"frequency_cm-1": 395, "symmetry": "E", "kinetic_energy_and_motion": "O 77%, Al 23%"}, {"frequency_cm-1": 395, "symmetry": "T2", "kinetic_energy_and_motion": "O 76%, Al 24%"}, {"frequency_cm-1": 422, "symmetry": "T2", "kinetic_energy_and_motion": "O 66%, Al 33%"}, {"frequency_cm-1": 460, "symmetry": "E", "kinetic_energy_and_motion": "O 54%, Al 46%"}, {"frequency_cm-1": 488, "symmetry": "A1", "kinetic_energy_and_motion": "O 68%, Al 31%"}, {"frequency_cm-1": 531, "symmetry": "T2", "kinetic_energy_and_motion": "O 54%, Al 46%"}, {"frequency_cm-1": 564, "symmetry": "T2", "kinetic_energy_and_motion": "Al 81%, O 18%; stretches Al–O"}, {"frequency_cm-1": 587, "symmetry": "T2", "kinetic_energy_and_motion": "Al 78%, O 22%; stretches Al–O"}, {"frequency_cm-1": 596, "symmetry": "E", "kinetic_energy_and_motion": "Al 81%, O 19%; stretches Al–O"}, {"frequency_cm-1": 782, "symmetry": "A1", "kinetic_energy_and_motion": "O 74%, Al 26%; stretches Al–O"}, {"frequency_cm-1": 788, "symmetry": "T2", "kinetic_energy_and_motion": "O 60%, Al 40%; stretches Al–O"}, {"frequency_cm-1": 793, "symmetry": "T2", "kinetic_energy_and_motion": "O 75%, Al 25%; stretches Al–O"}, {"frequency_cm-1": 810, "symmetry": "T2", "kinetic_energy_and_motion": "O 75%, Al 25%; stretches Al–O"}, {"frequency_cm-1": 821, "symmetry": "E", "kinetic_energy_and_motion": "O 74%, Al 26%; stretches Al–O"}, {"frequency_cm-1": 857, "symmetry": "E", "kinetic_energy_and_motion": "O 86%; stretches Al–O"}, {"frequency_cm-1": 869, "symmetry": "A1", "kinetic_energy_and_motion": "O 86%; stretches Al–O"}, {"frequency_cm-1": 884, "symmetry": "T2", "kinetic_energy_and_motion": "O 78%, Al 22%; stretches Al–O"}], "optical_modes_by_where_symmetry_allows_them": {"Raman": "6A1 + 13E", "Raman and infrared": "22T2", "neither Raman nor infrared": "7A2 + 22T1"}}, "structure": {"cell": {"a": 12.351}, "sites": [["Sr", "24d", 0.1068, 0, 0.25], ["Al", "12a", 0.375, 0, 0.25], ["Al", "16c", 0.2339, 0.2339, 0.2339], ["O", "16c", 0.0646, 0.0646, 0.0646], ["O", "48e", 0.0366, 0.0447, 0.6473]], "relaxed_in": "r²SCAN", "starting_structure": "a guess, made by putting other elements into another crystal's structure, and relaxing or resizing it with learned potentials"}, "ground_state": {"method": "r²SCAN", "program": "dft", "energy_above_hull_meV_per_atom": 0, "magnetic_order": "none"}, "notes_on_the_results": {"notes": ["In r²SCAN the crystal has no gap, so any laser would be in resonance.", "A separate calculation of its harmonic spectrum, by frozen waves, found no imaginary mode at its own wavevectors.", "The remaining notes are on the crystal's structure and ground state.", "The ground state's Fermi level lies about 0.9 eV above a gap of about 3.8 eV, with 2 electrons between them for every 58 atoms."]}, "run_times": {"this_property": ["r²SCAN DFPT Γ-point phonons with their ground state (58 atoms, 5×5×5 k-mesh): 2.1 h on 32 vCPUs (Intel Xeon)."]}}